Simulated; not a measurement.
{"formula": "LiTl2MnF6", "space_group": "I4/mmm", "property": "effective masses", "method": {"name": "r²SCAN+U without spin–orbit coupling or phonons, as the bare bands' conductivity masses, averaged over each edge's carriers at 300 K", "program": "The DFT code and BoltzTraP2 26.3.1"}, "notes": ["A carrier's mass is the harmonic mean over directions.", "The distance to the next band is the least at one k-point, among the states within 0.1 eV of the edge.", "A density-of-states mass is that of one band with both spins which would hold as many carriers.", "The moments are held in their order, which a real crystal may have lost at 300 K. Another order, even of nearly the same energy, can halve or double a heavy mass.", "Values are capped at 50 mₑ. A heavier mass is only rough, and the interpolation's noise can make it far too light.", "These masses can depend strongly on the U, and with the same U two codes differed by a quarter in one of our tests. Real carriers in such a crystal may hop as small polarons, which are left out.", "Coordinates of k are in the reciprocal axes of the conventional cell.", "The remaining notes are on the crystal's structure and ground state.", "In our tests on five chlorides and bromides, the gap in r²SCAN with a U was up to 1.5 eV too narrow. We have tested no fluoride, whose gap may be several eV too narrow.", "r²SCAN+U can choose the wrong magnetic order, or give one to a crystal that really has none."], "caution": "Some of these results are doubtful; see the notes after them.", "values": {"electron_mass_mₑ": 6.5, "electron_masses_by_direction_mₑ": {"in the ab plane": 4.3, "along c": "over 50"}, "electron_density_of_states_mass_mₑ": 6.9, "effective_density_of_conduction_states_at_300_K_per_cm3": 4.5e+20, "conduction_bottom_at": "zone-boundary point k = (0.5, 0.5, 0.5)", "distance_to_the_next_conduction_band_of_its_spin_eV": 2.98, "distance_to_the_conduction_bottom_of_the_other_spin_eV": 2.09, "hole_mass_mₑ": 3.2, "hole_masses_by_direction_mₑ": {"in the ab plane": 5.0, "along c": 1.9}, "hole_density_of_states_mass_mₑ": 2.6, "effective_density_of_valence_states_at_300_K_per_cm3": 1e+20, "valence_top_at": "Γ", "distance_to_the_next_valence_band_of_its_spin_eV": 0.06, "distance_to_the_valence_top_of_the_other_spin_eV": 0.15}, "structure": {"cell": {"a": 5.847, "c": 8.262}, "sites": [["Li", "2a", 0, 0, 0], ["Tl", "4d", 0, 0.5, 0.25], ["Mn", "2b", 0, 0, 0.5], ["F", "4e", 0, 0, 0.2396], ["F", "8h", 0.2734, 0.2734, 0]], "relaxed_in": "r²SCAN+U (U = 1.7 eV on Mn)", "starting_structure": "a calculated one from the Open Quantum Materials Database"}, "ground_state": {"method": "r²SCAN+U", "program": "dft", "energy_above_hull_meV_per_atom": 10, "magnetic_order": "ferromagnetic", "kind_of_order_is_decided_in_this_method": false}, "notes_on_the_results": {"notes": ["Electrons, whose edge lies at the zone-boundary point k = (0.5, 0.5, 0.5): 4.32 mₑ in the ab plane and 1100 along c, with a harmonic mean of 6.47. Their density-of-states mass, that of one band with both spins which would hold as many carriers as all their valleys do, is 6.89 mₑ. At the edge's own wavevector, the next band of its spin lies 3.36 eV higher. Among the states within 0.1 eV of the edge, that vertical distance falls to about 2.98 eV. The other spin's edge lies about 2.09 eV higher.", "HSE06 puts the conduction bottom at zone-boundary point k = (0.5, 0.5, 0), so the electrons' masses may differ from these.", "HSE06 puts the valence top at zone-boundary point k = (0.5, 0.5, 0), so the holes' masses may differ from these.", "The gap of these bands, 1.80 eV, is well under HSE06's, 3.04, but HSE06 can overstate the gaps of such compounds, so either may be the nearer.", "The remaining notes are on the crystal's structure and ground state.", "The magnetic order is undecided, since the lowest states are too close to rank with confidence.", "The gap depends on the order: in r²SCAN+U and on the same k-points, another state, with opposed spins and no net moment, has a gap that is 0.20 eV wider."], "on_the_method": {"known_error": "We have no test on magnets or on bands as narrow as its electrons' and holes', whose masses depend strongly on the functional and the U, and whose real carriers often hop as small polarons."}}, "run_times": {"this_property": ["r²SCAN+U single point with band energies, 5 runs (10 atoms, 384 k-points, spin-polarised): from 11 s (bands at 40 k-points) to 29 s (bands at 320 k-points) on 16 vCPUs (Intel Xeon), summing to 1.7 min.", "r²SCAN+U single point with band energies (10 atoms, 384 k-points, bands at 27 k-points, spin-polarised): 27 s on 4 vCPUs (Intel Xeon).", "BoltzTraP2, band interpolation and Boltzmann transport (10 atoms, 6 bands, 517 irreducible k-points): 17 s on 4 vCPUs (AMD EPYC).", "Together these used 31 vCPU-minutes."]}}